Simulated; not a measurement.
{"formula": "RbHoP4O12", "space_group": "P2_1/c", "property": "orbital make-up of the electronic states", "method": {"name": "r²SCAN, with Löwdin's projections of the states", "program": "our DFT code", "known_error": "In our tests on 61 crystals, our DFT code and VASP agreed within 0.05 eV on a centre and 1 point on a share nine times in ten, but another choice of orbitals often changes a share by 10 to 60% of itself, and typically moves a centre by 0.1 eV, or by 0.3 for an early metal's d and 0.7 for a metal's p."}, "notes": ["Our DFT code projects the states on free atoms' orbitals, made orthogonal by Löwdin's method, and our own script averages over energy, so counts and shares are approximate.", "A shell's centre is the mean energy of the middle 80% of its filled states, over all its element's atoms, and its marks are the means around their 10% and 90% points. Its count includes its share of the bonds, so a formally empty shell has one too.", "What a shell has below the lowest energy that is counted, as in the 2s bands of N, O and F, is left out, so its count can be short.", "Energies are from the valence-band top, and states are counted down to −12 eV, or −17 for Rb 4p. A shell may have gaps between its marks, so its centre is a mean and needn't be a level. Weight in a distant band can pull a mark far out, and the centre too.", "The shares of the highest filled and the lowest empty state are means over any states that are degenerate with them. Those within 0.3 eV can differ, since a flatter band nearby can outweigh that state.", "The d shell of Ho is wide enough to take in part of the neighbours' states, so its weight in the filled states can be too high.", "These states are calculated without spin–orbit coupling, which would split Rb 4p.", "The remaining notes are on the crystal's structure and ground state.", "Ho is calculated as trivalent, with its 4f electrons held in the core, so their moment and levels are left out. Its PAW file is pslibrary's, regenerated with an added f projector that was set by agreement with VASP.", "The gap in r²SCAN is usually too narrow, but the 4f levels that are left out, above all Pr's and Tb's, can really lie inside a wide gap, and make the real one narrower still."], "caution": "Some of these results are doubtful; see the notes after them.", "structure": {"cell": {"a": 10.255, "b": 8.845, "c": 12.734, "beta": 124.32}, "sites": [["Rb", "4e", 0.2348, 0.0639, 0.043], ["Ho", "4e", 0.3158, 0.7277, 0.8174], ["P", "4e", 0.0248, 0.0244, 0.2792], ["P", "4e", 0.1983, 0.611, 0.0241], ["P", "4e", 0.3259, 0.1712, 0.3669], ["P", "4e", 0.3894, 0.0927, 0.742], ["O", "4e", 0.037, 0.5494, 0.9002], ["O", "4e", 0.0725, 0.5864, 0.7182], ["O", "4e", 0.1344, 0.5933, 0.3024], ["O", "4e", 0.1551, 0.1566, 0.3439], ["O", "4e", 0.1627, 0.7129, 0.098], ["O", "4e", 0.2677, 0.0477, 0.5965], ["O", "4e", 0.2793, 0.2096, 0.7552], ["O", "4e", 0.2981, 0.6695, 0.9826], ["O", "4e", 0.3708, 0.0275, 0.3346], ["O", "4e", 0.4249, 0.5411, 0.3248], ["O", "4e", 0.4302, 0.2434, 0.4933], ["O", "4e", 0.4767, 0.6782, 0.7435]], "relaxed_in": "r²SCAN", "starting_structure": "a calculated one from the Materials Project"}, "values": {"filled_shells": {"Rb 4p": {"electrons_per_atom": 6.0, "centre_eV": -8.05, "lower_mark_eV": -8.1, "upper_mark_eV": -7.9}, "Ho 5d": {"electrons_per_atom": 1.1, "centre_eV": -3.47, "lower_mark_eV": -5.8, "upper_mark_eV": -0.9}, "P 3p": {"electrons_per_atom": 1.1, "centre_eV": -5.42, "lower_mark_eV": -9.8, "upper_mark_eV": -1.7}, "O 2p": {"electrons_per_atom": 5.0, "centre_eV": -2.65, "lower_mark_eV": -6.8, "upper_mark_eV": -0.4}}, "shares_within_0.3_eV_of_the_valence_band_top_percent": {"O 2p": 97, "P 3p": 1, "the rest": 2}, "shares_within_0.3_eV_of_the_conduction_band_bottom_percent": {"O 2p": 4, "Ho 5d": 4, "P 3p": 1, "the rest": 90}, "shares_of_the_highest_filled_state_percent": {"O 2p": 98, "P 3p": 1, "the rest": 2}, "shares_of_the_lowest_empty_state_percent": {"O 2p": 3, "Ho 5d": 3, "P 3p": 1, "the rest": 93}}, "ground_state": {"method": "r²SCAN", "program": "our DFT code", "energy_above_hull_meV_per_atom": 0, "magnetic_order_without_4f_moments": "none"}, "notes_on_the_results": {"notes": ["The highest energy at which Rb 4p holds most of the states is −7.96 eV, and the next band begins 0.10 eV above that.", "The rest of the states lies in shells that aren't named, such as most elements' outer s, or in no orbital, as between the atoms. At the conduction-band bottom it is so large that the named shells are a poor description. Most metals' empty p shells aren't projected on, so their neighbours' counts and shares take in part of that weight."]}, "run_times": {"this_property": ["Our DFT code, r²SCAN single point with density of states (72 atoms, 3×3×3 k-mesh, 252-point k-mesh for the density of states): 5.8 min on 16 vCPUs (AMD EPYC)."]}}